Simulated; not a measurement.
{"property": "adsorption energy beyond DFT", "adsorbate": "AlCl3", "adsorbate_name": "aluminium trichloride", "adsorbate_formula": "AlCl3", "surface": "bare α-Al₂O₃(0001)", "series": ["Adsorption of the methylaluminium chlorides on bare α-Al₂O₃(0001), changing the number of Cl", "Adsorption of compounds of Al on bare α-Al₂O₃(0001), changing the ligands", "Adsorption of the compounds MCl3 on bare α-Al₂O₃(0001), changing the central atom M", "Adsorption of AlCl3 on bare oxides, changing the oxide", "Adsorption of AlCl3 on bare Al₂O₃, changing its form and face", "Adsorption of AlCl3 on α-Al₂O₃(0001), changing how the surface is ended"], "definition": "The energy of the slab with one adsorbate, less those of the relaxed clean slab and the free adsorbate, so that a negative one means binding. It has no zero-point, thermal or spin–orbit term.", "slab": "The slab was cut from the bulk crystal, with 4 Al–O₃–Al layers, of which the lowest is held. Its back is bare and relaxed. Its cell has 56 Al and 84 O, and one adsorbate on one side, which is 0.73 per nm².", "structures": "A value beyond DFT is from single points on r²SCAN+rVV10's lattice and structures, and not at its own minimum. The structure with the adsorbate is the lowest found in which it stays whole, from poses that learned potentials proposed. Its Al is bonded to 3 O of the surface; 3 of its Cl are each bonded to 1 Al of the surface.", "methods": {"RPA": "Exact exchange and the RPA's correlation on PBEsol's orbitals, with PAW, cutoffs of 570 eV for the orbitals and 200 eV for the response, and the DFT code's own corrections for that cutoff and for the mesh. It takes the whole slab, without spin, in a cell 20 Å high, with the Γ point, and the free adsorbate in a box. rSE adds renormalised single excitations.", "the functionals": "Plane-wave PAW DFT, with a dipole correction and Gaussian smearing of 0.01 eV, extrapolated to none. r²SCAN+rVV10 relaxed the slabs at a cutoff of 570 eV with the Γ point. rev-vdW-DF2, RPBE-D3, HSE06-D3 and ωB97M-V are self-consistent single points on those structures, at 510 eV (570 for ωB97M-V). D3 is the dftd3 library's, with zero damping for RPBE and Becke–Johnson damping for HSE06. The free adsorbate is in a box, at Γ. The DFT code's cutoffs are the middle of a smooth edge, and its single points have its search for lower electronic states. The slab's runs have no spin, and that with the adsorbate was tested for a magnetic state."}, "known_errors": {"beyond DFT": "This sort of face and adsorbate is unchecked against measurements. Against 25 measured energies of small molecules on bare MgO, TiO₂ and ZnO, RPA+rSE erred by 0.15 eV (24%) on average, nearly all by binding too strongly, which met our marks; RPA erred by 0.09 eV (15%) on average, which met our marks; r²SCAN+rVV10 erred by 0.12 eV (20%) in the same cases. In 76 adsorptions on covalent faces, mostly weak ones (with a median of 0.4 eV), correcting a cluster to CCSD(T) moved RPA+rSE by 0.03 eV (6%) on average, and the RPA alone lay 0.09 eV (17%) from the result. In tests of convergence alone, a finer mesh or a higher response cutoff moved the RPA by 0.01 eV (1%) on average.", "the functionals": "Against 25 measured energies of small molecules on bare MgO, TiO₂ and ZnO, r²SCAN+rVV10 passed our check. It missed them by 0.12 eV on average (20% of their mean), always binding too strongly, and changes between like cases by 0.08 eV (23%). The other methods' errors in the energies were 9% in rev-vdW-DF2, 17% in RPBE-D3, 24% in HSE06-D3 and 19% in ωB97M-V. None of those adsorbates had Al or Cl, so this case counts as unchecked. In 76 adsorptions of molecules on silicon and, less often, its oxide and nitride, mostly weak ones, the mean differences from our values corrected to CCSD(T) were 8% (0.05 eV) for r²SCAN+rVV10, 10% for rev-vdW-DF2, 12% for ωB97M-V, 15% for RPBE-D3 and 17% for HSE06-D3. In 70 random cases, two searches that were at least as thorough as this one differed by over 0.05 eV in five (by up to 1.2 eV, or about 50%), and in a sixth only one of them found a minimum with the molecule whole. So a lower structure is missed in a few per cent or more. In 25 cases, 1.3 to 2 times the area moved the energy by 0.02 eV on average (1%), and 0.19 at most. In 27 cases on nine crystalline faces, a slab half as thick again moved it by 0.01 eV on average (1%) and 0.08 at most, but on rutile TiO₂(110) the thickness moved it by up to 0.3 eV (12%)."}, "notes": ["The energies count from a single molecule, but its vapour can be largely dimers or larger clusters, from which it would bind less strongly."], "adsorption_energy_eV": {"RPA+rSE": -5.44, "RPA": -5.31, "r²SCAN+rVV10": -5.7, "rev-vdW-DF2": -5.29, "RPBE-D3": -5.08, "HSE06-D3": -5.88, "ωB97M-V": -5.67}, "agreement": "All the methods agree on the sign.", "parts_of_RPA+rSE_eV": {"without_correlation": -4.38, "RPA_correlation": -0.93, "single_excitations": -0.13}, "structure": {"about": "In Å, from the slab's nearest atom, with z along the outward normal.", "cell_ang": [[12.576, 0.0, 0.0], [-6.288, 10.891, 0.0], [0.0, 0.0, 28.0]], "adsorbate": ["Al 0.24 -1.41 1.21", "Cl -0.15 -3.35 2.55", "Cl -1.23 -0.11 2.55", "Cl 2.11 -0.79 2.55"], "nearest_atoms_of_the_slab": ["O 0.00 0.00 0.00", "O 1.59 -1.91 0.00", "O -0.86 -2.33 0.00", "Al -1.61 0.68 0.47", "Al 2.98 -0.86 0.47", "Al -0.64 -4.06 0.47", "Al 0.24 -1.42 -1.47", "O -2.81 -0.39 -0.11", "O 0.88 -4.57 -0.11", "O 2.66 0.72 -0.11", "Al 1.15 1.17 -0.92", "Al -2.44 -1.92 -0.92", "Al 2.02 -3.49 -0.92", "O -1.93 -5.05 -0.03", "O 4.48 -1.47 -0.03", "O -1.83 2.29 -0.03", "O 1.42 -0.27 -2.23", "O -1.34 -0.97 -2.23", "O 0.65 -3.00 -2.23"]}, "run_times": ["the RPA on PBEsol's orbitals, in the DFT code, 2 runs (140 to 144 atoms): 54 to 59 s each on one H100.", "the RPA on PBEsol's orbitals, for the free adsorbate, in the DFT code (4 atoms): 21 s on one H100."]}